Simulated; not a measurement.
{"formula": "NaSr3BiO6", "space_group": "R-3c", "property": "infrared spectrum", "method": {"name": "r²SCAN, from the harmonic vibrations at Γ and the Born charges", "program": "dft", "known_error": "In our tests of r²SCAN on 200 measured infrared and Raman lines of 41 crystals, half of the frequencies were within 1.6% and nine in ten within 7%, soft ones worst, but no intensity was compared with a measurement."}, "notes": ["By symmetry, the optical modes are 4A1g + 10Eg, seen in Raman spectra alone; 6A2u + 11Eu, seen in infrared spectra alone; and 5A1u + 6A2g, seen in neither.", "Only a few kinds of bond are examined in naming a mode's motion, so it may also stretch others.", "The lines are at their harmonic, transverse frequencies. Stability away from Γ wasn't calculated. Intensities are areas, averaged over directions and for a mole of the formula as it's written. A relative one has the largest as 100, and is null where symmetry forbids the line. Brackets give the direction of the field that is absorbed. Only the main shares of the kinetic energy are given.", "The values leave out spin–orbit coupling.", "The remaining notes are on the crystal's structure and ground state.", "The gap in r²SCAN is typically 20 to 30% too narrow, by our tests."], "caution": "Some of these results are doubtful; see the notes after them.", "values": {"infrared_active_lines": 17, "strongest_line_cm-1": 523, "its_intensity_km_per_mol": 1016, "total_intensity_km_per_mol": 6236, "highest_polar_longitudinal_frequency_cm-1": 594, "lines": [{"frequency_cm-1": 94, "symmetry": "Eu (⊥ c)", "relative_intensity": 8, "raman_active": false, "kinetic_energy": "Sr 73%, Bi 21%"}, {"frequency_cm-1": 96, "symmetry": "A2u (∥ c)", "relative_intensity": 2, "raman_active": false, "kinetic_energy": "Sr 70%, Bi 19%"}, {"frequency_cm-1": 107, "symmetry": "A1g", "relative_intensity": null, "raman_active": true, "kinetic_energy": "Sr 98%"}, {"frequency_cm-1": 108, "symmetry": "A1u", "relative_intensity": null, "raman_active": false, "kinetic_energy": "Bi 52%, Sr 39%"}, {"frequency_cm-1": 109, "symmetry": "Eg", "relative_intensity": null, "raman_active": true, "kinetic_energy": "Sr 70%, Na 20%"}, {"frequency_cm-1": 113, "symmetry": "Eu (⊥ c)", "relative_intensity": 0, "raman_active": false, "kinetic_energy": "Sr 52%, Bi 38%"}, {"frequency_cm-1": 119, "symmetry": "A2g", "relative_intensity": null, "raman_active": false, "kinetic_energy": "Sr 98%"}, {"frequency_cm-1": 136, "symmetry": "Eg", "relative_intensity": null, "raman_active": true, "kinetic_energy": "Sr 72%, Na 19%"}, {"frequency_cm-1": 141, "symmetry": "Eu (⊥ c)", "relative_intensity": 11, "raman_active": false, "kinetic_energy": "Bi 42%, Sr 24%, Na 22%"}, {"frequency_cm-1": 142, "symmetry": "A2u (∥ c)", "relative_intensity": 10, "raman_active": false, "kinetic_energy": "Sr 72%, Bi 18%"}, {"frequency_cm-1": 149, "symmetry": "Eg", "relative_intensity": null, "raman_active": true, "kinetic_energy": "Sr 88%"}, {"frequency_cm-1": 155, "symmetry": "A2g", "relative_intensity": null, "raman_active": false, "kinetic_energy": "O 95%", "motion": "turns BiO₆ groups"}, {"frequency_cm-1": 161, "symmetry": "A1u", "relative_intensity": null, "raman_active": false, "kinetic_energy": "Sr 56%, Bi 32%"}, {"frequency_cm-1": 173, "symmetry": "Eu (⊥ c)", "relative_intensity": 82, "raman_active": false, "kinetic_energy": "Sr 47%, Na 26%, O 21%"}, {"frequency_cm-1": 177, "symmetry": "A2g", "relative_intensity": null, "raman_active": false, "kinetic_energy": "Sr 93%"}, {"frequency_cm-1": 186, "symmetry": "Eg", "relative_intensity": null, "raman_active": true, "kinetic_energy": "Sr 46%, O 33%, Na 21%"}, {"frequency_cm-1": 186, "symmetry": "Eu (⊥ c)", "relative_intensity": 6, "raman_active": false, "kinetic_energy": "Sr 47%, Na 37%"}, {"frequency_cm-1": 197, "symmetry": "Eg", "relative_intensity": null, "raman_active": true, "kinetic_energy": "O 82%, Sr 16%", "motion": "turns BiO₆ groups"}, {"frequency_cm-1": 202, "symmetry": "A1g", "relative_intensity": null, "raman_active": true, "kinetic_energy": "O 98%", "motion": "turns BiO₆ groups"}, {"frequency_cm-1": 206, "symmetry": "Eg", "relative_intensity": null, "raman_active": true, "kinetic_energy": "O 56%, Na 38%", "motion": "turns BiO₆ groups"}, {"frequency_cm-1": 210, "symmetry": "A2u (∥ c)", "relative_intensity": 2, "raman_active": false, "kinetic_energy": "O 89%", "motion": "bends BiO₆ groups"}, {"frequency_cm-1": 246, "symmetry": "Eu (⊥ c)", "relative_intensity": 0, "raman_active": false, "kinetic_energy": "O 96%", "motion": "bends BiO₆ groups"}, {"frequency_cm-1": 270, "symmetry": "A1u", "relative_intensity": null, "raman_active": false, "kinetic_energy": "O 96%", "motion": "bends BiO₆ groups"}, {"frequency_cm-1": 272, "symmetry": "Eu (⊥ c)", "relative_intensity": 75, "raman_active": false, "kinetic_energy": "O 72%, Bi 18%", "motion": "bends BiO₆ groups"}, {"frequency_cm-1": 286, "symmetry": "A2g", "relative_intensity": null, "raman_active": false, "kinetic_energy": "Na 91%"}, {"frequency_cm-1": 288, "symmetry": "A2u (∥ c)", "relative_intensity": 86, "raman_active": false, "kinetic_energy": "Na 53%, O 45%"}, {"frequency_cm-1": 292, "symmetry": "Eu (⊥ c)", "relative_intensity": 76, "raman_active": false, "kinetic_energy": "O 90%", "motion": "bends BiO₆ groups"}, {"frequency_cm-1": 310, "symmetry": "A2u (∥ c)", "relative_intensity": 23, "raman_active": false, "kinetic_energy": "O 41%, Na 37%, Bi 21%", "motion": "bends BiO₆ groups"}, {"frequency_cm-1": 330, "symmetry": "Eg", "relative_intensity": null, "raman_active": true, "kinetic_energy": "O 100%", "motion": "bends BiO₆ groups"}, {"frequency_cm-1": 330, "symmetry": "A2g", "relative_intensity": null, "raman_active": false, "kinetic_energy": "O 94%", "motion": "bends BiO₆ groups"}, {"frequency_cm-1": 348, "symmetry": "Eu (⊥ c)", "relative_intensity": 37, "raman_active": false, "kinetic_energy": "O 84%", "motion": "bends BiO₆ groups"}, {"frequency_cm-1": 355, "symmetry": "Eg", "relative_intensity": null, "raman_active": true, "kinetic_energy": "O 99%", "motion": "bends BiO₆ groups"}, {"frequency_cm-1": 370, "symmetry": "A1u", "relative_intensity": null, "raman_active": false, "kinetic_energy": "O 88%", "motion": "bends BiO₆ groups"}, {"frequency_cm-1": 372, "symmetry": "A1g", "relative_intensity": null, "raman_active": true, "kinetic_energy": "O 100%", "motion": "bends BiO₆ groups"}, {"frequency_cm-1": 487, "symmetry": "A2u (∥ c)", "relative_intensity": 79, "raman_active": false, "kinetic_energy": "O 94%", "motion": "stretches Bi–O antisymmetrically"}, {"frequency_cm-1": 494, "symmetry": "Eu (⊥ c)", "relative_intensity": 16, "raman_active": false, "kinetic_energy": "O 95%", "motion": "stretches Bi–O antisymmetrically"}, {"frequency_cm-1": 497, "symmetry": "Eg", "relative_intensity": null, "raman_active": true, "kinetic_energy": "O 100%", "motion": "stretches Bi–O antisymmetrically"}, {"frequency_cm-1": 522, "symmetry": "A1u", "relative_intensity": null, "raman_active": false, "kinetic_energy": "O 95%", "motion": "stretches Bi–O antisymmetrically"}, {"frequency_cm-1": 523, "symmetry": "Eu (⊥ c)", "relative_intensity": 100, "raman_active": false, "kinetic_energy": "O 94%", "motion": "stretches Bi–O antisymmetrically"}, {"frequency_cm-1": 543, "symmetry": "Eg", "relative_intensity": null, "raman_active": true, "kinetic_energy": "O 99%", "motion": "stretches Bi–O antisymmetrically"}, {"frequency_cm-1": 593, "symmetry": "A2g", "relative_intensity": null, "raman_active": false, "kinetic_energy": "O 99%", "motion": "stretches Bi–O symmetrically"}, {"frequency_cm-1": 597, "symmetry": "A1g", "relative_intensity": null, "raman_active": true, "kinetic_energy": "O 100%", "motion": "stretches Bi–O symmetrically"}]}, "structure": {"cell": {"a": 9.955, "c": 11.739}, "sites": [["Na", "6a", 0, 0, 0.25], ["Sr", "18e", 0.3501, 0, 0.25], ["Bi", "6b", 0, 0, 0], ["O", "36f", 0.0297, 0.1868, 0.397]], "relaxed_in": "r²SCAN", "starting_structure": "a calculated one from the Materials Project"}, "ground_state": {"method": "r²SCAN", "program": "dft", "energy_above_hull_meV_per_atom": 0, "magnetic_order": "none"}, "notes_on_the_results": {"notes": ["The second strongest line, at 288 cm⁻¹, is 86% as strong as the strongest, so a small error could make them change places.", "The Born charges, as means over directions and each element's atoms, are 0.99 for Na, 2.50 for Sr, 4.24 for Bi and −2.12 for O. A line's dipole needn't follow from the mean Born charges, since their principal values run from −2.84 to −1.67 for O."]}, "run_times": {"this_property": ["r²SCAN DFPT Γ-point phonons, permittivity and Born charges with their ground state (22 atoms, 54 k-points, further k-points of its own for the field's response): 1.7 min on 16 vCPUs (Intel Xeon)."]}}